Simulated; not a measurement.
{"title": "A matched pair for the selective deposition of Ru: Ru(tmm)(CO)₃, with no inhibitor, on Cl-terminated Si and on SiO₂", "precursor": "Ru(tmm)(CO)₃ [tricarbonyl(trimethylenemethane)ruthenium]", "co-reactant": "H₂ [hydrogen]", "series": ["Selective deposition: Ru(tmm)(CO)₃ [tricarbonyl(trimethylenemethane)ruthenium], with no inhibitor, on two surfaces. The first is each member in turn, and the second is amorphous SiO₂ with 4.1 OH per nm²", "Selective deposition: each precursor, with no inhibitor, on two surfaces. The first is Si(100)-(2×1), with one Cl on each dimer atom, and the second is amorphous SiO₂ with 4.1 OH per nm²"], "method": "Plane-wave PAW DFT, on periodic slabs. Learned potentials quenched any glass and proposed the poses and paths, and r²SCAN+rVV10 refined the lowest, so it gives the structures, bond lengths and charges. The other functionals' energies are single points on those structures, with hybrids only where the slab has a gap. A lower pose or path may exist, and only a few sorts of first reaction were searched.", "known_errors": "Such calculations failed our test of whether they predict a measured selectivity. A kinetic rule, which we fixed beforehand, turned their energies into a call of growth on one surface, on the other, or with no selectivity. It was right for 22 of 50 published cases (44%), where always saying “no selectivity” is right for 25. Of the 25 selective cases it got 6 and had 3 backwards, and it called 9 of the other 25 selective. Where all the functionals agreed it was right for 19 of 38. On 24 further cases it got 11, as does that same guess. This tests the slabs, the energies and that rule together, and says nothing of any one energy's accuracy. The simpler comparisons of rates that are given here weren't tested themselves, and neither they nor the methods' agreement should be read as a forecast of whether or where a film grows. Each surface is one small, ideal patch, which is taken to stay as it is. A rate is that of the most reactive site that was found, however scarce, so a face with few such sites can seem as reactive as one with many. Steps, grain boundaries, dirt, later reactions, the precursor's decomposition in the gas and the growth of nuclei are left out, so a ratio of first steps' rates isn't a film's selectivity. This method's transition states missed our check against measurements: r²SCAN+rVV10 put 18 of 19, mostly of small molecules on silicon and metals, lower against the gas than experiments do, and was off by 0.38 eV on average (76% of their mean size, or 3.7 decades in a rate at 250 °C), and rev-vdW-DF2 by 0.30 eV (59%). A second check judged r²SCAN+rVV10's mean errors by pass marks that we fixed beforehand. Its measurements are mostly of small molecules, and its desorptions mostly of weakly bound ones, near 200 K. The 55 free-energy barriers to desorption from metals were 22% off, mostly too high, which passes, but is no better than guessing one value for all (rev-vdW-DF2 was 30% off, mostly too low, and misses). Without Au and Ag r²SCAN+rVV10's error is 32%, which would miss. The 31 on bare oxides and graphite were 18% off, which passes (rev-vdW-DF2 was 29% off, and misses). The 20 prefactors of desorption were 1.5 decades off, mostly too high, which only just passes, but is no better than guessing one value for all. The 16 free-energy barriers to a first reaction on metals were 26% off, mostly too low, which misses (rev-vdW-DF2 was 26% off, mostly too low, and misses). The 14 free-energy barriers to a layer's decomposition on metals were 51% off, mostly too high, which misses, and is no better than guessing one value for all (rev-vdW-DF2 was 50% off, and misses). The worst was four times too high, in a perfect layer that left its fragments no free site, and 3 more layers gave no value. The 10 chances that a precursor reacts at a collision were 4.2 decades off, too high in 8, which misses, and is no better than guessing one value for all (rev-vdW-DF2 was 4.0 decades off, too high in 8, and misses). About half of those references are our estimates from the dose that saturates a face, whereas the calculation is for its best site. The 12 chances that H₂ or CH₄ reacts at a collision with a metal were 1.6 decades off, too high in 12, which passes (rev-vdW-DF2 was 1.0 decades off, too high in 10, and passes). The 43 full layers' densities were 27% off, which misses. On metals the outcome was right for 42 of 43 molecules that react on heating, and 18 of 27 that leave whole, which misses. Another 5 of its slowest cases hadn't ended. No rate was checked for a precursor of Mo, Ru or Hf, on a native oxide, or for any precursor on a layer. The SiO₂ slab isn't in its lowest form. The values here count from the slab as it was prepared, unless they say otherwise.", "definitions": "Energies are electronic ones, in eV, with no zero-point term. A binding energy, a top and a reaction energy count from the surface and the molecule apart, and are negative where they lie lower. A reaction's top is its highest saddle, or what stands in for one, and its products may lie higher still. Its barrier is that top above the whole molecule's bound state, as it's given. No barrier was searched between that state and the gas or a path's start, so the desorption barrier is taken as the binding's size. A reaction's values are those of the site where its path was followed, and its product may lie lower at another. A table of the fastest reaction's rates takes each method's own fastest at each temperature. A star marks what is bound to the surface, and ·H a molecule or ligand that has taken up a hydrogen.", "rates": {"about": "Rates are by transition-state theory, from each named method's energies on r²SCAN+rVV10's structures, with a value for each temperature. The spread is the range of the methods' logarithms. rev-vdW-DF2 and optB88-vdW are close kin, so their agreement shows little. Gases are ideal, with their translation, rigid rotation, symmetry number and spin. Calculated vibrations are r²SCAN+rVV10's harmonic ones, of the whole molecule and of the surface's light atoms that it engages. A small imaginary one counts as real, and any under 50 cm⁻¹ is raised to that. Estimated vibrations come from a rule of ours, which turns a gas's rigid motions into soft vibrations and is fitted to calculated ones, so their prefactors are only typical ones. On 919 calculated states, most of them outside that fit, it misses the free energy's thermal part by 12% on average (about 13-fold in a rate at 280 °C), and by far more with bulky ligands, so it's shifted to match a like calculated state where there is one. Where H₂ meets a precursor's fragment, the estimate for a top or an added product is instead the median of the like calculated ones, which misses those by 7% on average. Every site is taken to cover 0.2 nm², to match the calculated one, to ignore its neighbours and to trap each molecule that strikes it while it's empty. Desorption follows from that by detailed balance. “At once” marks a constant over kT/h, about 10¹³ s⁻¹, where this theory fails and no spread is given. A reaction's rate is how fast an unreacted site is converted for good, if that were its only reaction. A product can fall back until its by-product leaves, or until a further step uses it up, which is assumed to take a second. Only the time that a site spends unreacted is counted, so a rate can exceed that step's. The rate includes the wait for a molecule, so it can't exceed the collisions, and methods that all reach that limit may still differ on the barrier. Tunnelling, other conformers and a weakly bound molecule's free gliding are left out, so the spread isn't the whole error. These are single steps on an ideal face, and not rates of growth.", "celsius": [150, 250, 350], "pressures_Pa": {"precursor": 10, "co-reactant": 100}}, "surfaces": {"Cl-terminated Si": {"is": "Si(100)-(2×1), with one Cl on each dimer atom", "slab's_band_edges_from_the_vacuum_eV": {"r²SCAN+rVV10": {"highest_filled": -6.22, "lowest_empty": -4.71}, "HSE06-D3(BJ)": {"highest_filled": -6.55}}}, "SiO₂": {"is": "amorphous SiO₂ with 4.1 OH per nm²", "note": "This is one patch of 1.5 nm² of one glass, whose sites differ from each other and from other patches'. It has strained small rings, and hollows about 5 Å deep.", "its_form_here": "These are the values of another form of the surface, 0.02 eV below the prepared one in r²SCAN+rVV10, to which it relaxed once a molecule was taken off.", "slab's_band_edges_from_the_vacuum_eV": {"r²SCAN+rVV10": {"highest_filled": -7.92, "lowest_empty": -1.73}, "HSE06-D3(BJ)": {"highest_filled": -8.86, "lowest_empty": -1.55}}}}, "precursor_on_the_clean_surfaces": {"Cl-terminated Si": {"whole_molecule": {"held_by": "no bond or hydrogen bond, going by distances", "shortest_distances_Å": {"its C to the face's Cl": 3.37}, "binding_energy_eV": {"r²SCAN+rVV10": -0.38, "rev-vdW-DF2": -0.32, "optB88-vdW": -0.48, "HSE06-D3(BJ)": -0.4, "ωB97M-V": -0.4, "spread": "0.16 eV (42%)"}, "vibrations": "calculated", "desorption": {"log10_rate_constant_per_second": {"r²SCAN+rVV10": ["at once", "at once", "at once"], "rev-vdW-DF2": ["at once", "at once", "at once"], "optB88-vdW": [12.4, "at once", "at once"], "HSE06-D3(BJ)": ["at once", "at once", "at once"], "ωB97M-V": ["at once", "at once", "at once"]}}}, "fastest_reaction_by_r²SCAN+rVV10_at_250_C": {"equation": "Ru(tmm)(CO)₃ → Ru(tmm)(CO)₂* + CO", "sort": "loss of its CO to the gas", "lengths_at_its_top_Å": {"Ru–C, parting": 3.18, "Ru–Cl, forming": 2.99}, "barrier_eV": {"r²SCAN+rVV10": 1.88, "rev-vdW-DF2": 1.85, "optB88-vdW": 1.74, "HSE06-D3(BJ)": 1.96, "spread": "0.22 eV (12%)"}, "top_eV": {"r²SCAN+rVV10": 1.51, "rev-vdW-DF2": 1.53, "optB88-vdW": 1.26, "HSE06-D3(BJ)": 1.57, "spread": "0.31 eV (21%)"}, "reaction_energy_with_the_by_product_in_the_gas_eV": {"r²SCAN+rVV10": 1.34, "rev-vdW-DF2": 1.34, "optB88-vdW": 1.12, "HSE06-D3(BJ)": 1.23, "spread": "0.22 eV (16%)"}, "desorption_barrier_of_the_by_product_eV": {"r²SCAN+rVV10": 0.14, "rev-vdW-DF2": 0.14, "optB88-vdW": 0.2, "HSE06-D3(BJ)": 0.16, "spread": "0.06 eV (43%)"}, "vibrations": "calculated", "log10_prefactor_per_second_at_250_C": 13.9}, "log10_rate_of_the_fastest_reaction_per_site_per_second": {"r²SCAN+rVV10": [-17.7, -14.1, -11.6], "rev-vdW-DF2": [-18.0, -14.3, -11.8], "optB88-vdW": [-14.7, -11.7, -9.6], "HSE06-D3(BJ)": [-18.3, -14.6, -12.1], "spread": [3.6, 2.9, 2.5]}}, "SiO₂": {"cell": "1.45 nm², 101 atoms before the gas, 1×1 k-points and 540 eV", "whole_molecule": {"held_by": "1 hydrogen bond between its O and the face's H", "shortest_distances_Å": {"its O to the face's H": 2.04}, "bader_charge_of_the_bound_molecule_e": 0.04, "binding_energy_eV": {"rev-vdW-DF2": -0.73, "optB88-vdW": -1.06, "HSE06-D3(BJ)": -0.93, "ωB97M-V": -0.89}, "vibrations": "calculated", "desorption": {"log10_prefactor_per_second_at_250_C": 17.6, "log10_rate_constant_per_second": {"r²SCAN+rVV10": [8.8, 10.5, 11.6], "rev-vdW-DF2": [10.3, 11.7, 12.7], "optB88-vdW": [6.3, 8.5, 9.9], "HSE06-D3(BJ)": [7.9, 9.8, 11.0], "ωB97M-V": [8.4, 10.2, 11.4], "spread": [4.0, 3.2, 2.8]}}}, "fastest_reaction_by_r²SCAN+rVV10_at_250_C": {"equation": "O–H* + Ru(tmm)(CO)₃ → O–Ru(CO)₃(tmm·H)*", "doubts": ["Some of these results are doubtful; see the notes after them."], "sort": "addition of the face's O–H to its tmm ligand and its Ru", "lengths_at_its_top_Å": {"O–H, parting": 1.51, "H–C, forming": 1.3, "Ru–O, forming": 3.41}, "bader_charge_of_the_gas's_atoms_at_its_end_e": 0.73, "barrier_eV": {"r²SCAN+rVV10": 1.03, "rev-vdW-DF2": 0.96, "optB88-vdW": 0.96, "HSE06-D3(BJ)": 1.05, "ωB97M-V": 1.02, "spread": "0.09 eV (9%)"}, "top_eV": {"r²SCAN+rVV10": 0.17, "rev-vdW-DF2": 0.24, "optB88-vdW": -0.1, "HSE06-D3(BJ)": 0.12, "ωB97M-V": 0.13, "spread": "0.34 eV (200%)"}, "reaction_energy_eV": {"r²SCAN+rVV10": -1.23, "rev-vdW-DF2": -1.05, "optB88-vdW": -1.39, "HSE06-D3(BJ)": -1.19, "ωB97M-V": -1.33, "spread": "0.34 eV (28%)"}, "vibrations": "calculated", "log10_prefactor_per_second_at_250_C": 12.0, "notes_on_the_results": {"doubts": ["By r²SCAN+rVV10 at 250 °C its product mostly falls back, so its rate rests on the assumed further step, and would be higher if that is quicker.", "Its reaction energy is that of a lower form of the product, to which no way was calculated."]}}, "log10_rate_of_the_fastest_reaction_per_site_per_second": {"r²SCAN+rVV10": [-3.4, -3.8, -5.5], "rev-vdW-DF2": [-4.3, -5.5, -6.9], "optB88-vdW": [-0.3, -2.2, -4.2], "HSE06-D3(BJ)": [-2.8, -4.1, -5.8], "ωB97M-V": [-3.0, -3.0]}, "other_reactions": [{"equation": "Ru(tmm)(CO)₃ → Ru(tmm)(CO)₂* + CO", "doubts": ["Some of these results are doubtful; see the notes after them."], "r²SCAN+rVV10": {"top_eV": 1.03, "reaction_energy_with_the_by_product_in_the_gas_eV": 0.93}, "notes_on_the_results": {"doubts": ["Its saddle is very loose, or another motion's."]}}]}}, "comparison": {"about": "These are calculated steps on ideal slabs, and no forecast of whether or where a film grows, even where the methods agree. A rule that we built on such steps called 22 of 50 published cases of selective deposition rightly (44%), where always saying “no selectivity” gets 25. What follows comes from the same states as the rates above. The precursor's uptake is how often an empty site gains it for at least a second. Where the bound molecule stays that long, every collision is assumed to count, less any that a calculated saddle before that state turns back. Otherwise it's the collisions times the chance of its likeliest reaction that leaves its central atom there. It has a range where a product can fall back or carry that atom off, or where the whole molecule, if it ignored its neighbours, would fill most sites but leaves within a second, as the further step that uses that state up takes a second or no time. Where r²SCAN+rVV10 has a by-product leave within that second, its calculated exit is the further step, and gives no range.", "log10_of_the_precursor's_uptake_on_Cl-terminated Si_over_that_on_SiO₂": {"r²SCAN+rVV10": [-14.3, -10.3, "-8.8 to -6.2"], "rev-vdW-DF2": [-13.7, "-10.6 to -8.9", "-8.4 to -4.9"], "optB88-vdW": [-14.4, "-11.2 to -9.5", "-8.9 to -5.5"], "HSE06-D3(BJ)": [-15.5, "-12.0 to -10.5", "-9.6 to -6.3"], "spread": [1.8, 1.7, 1.4]}, "at_250_C": "By r²SCAN+rVV10, on Cl-terminated Si the precursor is taken up by reacting (Ru(tmm)(CO)₃ → Ru(tmm)(CO)₂* + CO), at under 10^-10 s⁻¹. On SiO₂ the precursor is taken up by reacting (O–H* + Ru(tmm)(CO)₃ → O–Ru(CO)₃(tmm·H)*), at about 10^-4 s⁻¹. Its calculated uptake is at least tenfold faster on SiO₂ by all 4 methods."}, "run_times": {"about": "Measured hours of all the calculations that this pair draws on, most of which other records share. A card is a GPU.", "programs": ["dft", "dft", "PET-MAD-S 1.6.0", "dft-python", "simple-dftd3 1.7"], "r²SCAN+rVV10": {"core_hours": 542.52, "card_hours": 0.11}, "rev-vdW-DF2": {"core_hours": 10.37}, "optB88-vdW": {"core_hours": 13.82}, "HSE06-D3(BJ)": {"core_hours": 93.99, "card_hours": 0.09}, "ωB97M-V": {"core_hours": 64.8, "card_hours": 0.23}, "searches, and other runs": {"core_hours": 157.25, "card_hours": 0.2}}}